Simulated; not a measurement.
{"formula": "BeSiAs2", "space_group": "I-42d", "property": "surface energy and band edges", "of": {"face": "(1 1 0)", "termination": "BeSiAs2, with BeSiAs2 at 1.89 Å beneath it as cut"}, "method": {"name": "r²SCAN on a slab, with HSE06 for the band edges that are marked so", "program": "dft", "known_error": "In our tests on ten faces, ionisation energies were on average 0.4 eV off in HSE06 and 0.8 in r²SCAN, and up to 1.1 and 1.7 too low (MgO), and seven faces' affinities 0.3 and 0.4 eV off on average, and up to 0.9 and 1.2; the surface energy is untested."}, "notes": ["The band edges are the crystal's own, and leave out the face's states in the gap.", "The cut breaks 5.0 Be–As (2.26 Å) and 5.0 Si–As (2.36 Å) bonds per nm², for the two new faces together.", "The slab is bare and stoichiometric. A learned potential (PET-OMat) chose its cut and starting positions, from which r²SCAN relaxed it, with its middle held. A reconstruction may have been missed.", "The remaining notes are on the crystal's structure and ground state.", "The gap in r²SCAN is typically 20 to 30% too narrow, by our tests."], "values": {"surface_energy_J_per_m2": 1.0, "ionisation_energy_eV": 5.35, "electron_affinity_eV": 4.03, "ionisation_energy_hse06_eV": 5.55, "electron_affinity_hse06_eV": 3.9, "gap_at_face_eV": 0.6, "empty_surface_states_below_conduction_bottom_eV": 0.73, "tensile_surface_stress_averaged_over_directions_N_per_m": 0.7, "outer_atoms_move_out_from_slab_middle_A": {"As": {"least": 0.09, "greatest": 0.32}, "Be": -0.43, "Si": -0.42}}, "structure": {"cell": {"a": 5.334, "c": 10.646}, "sites": [["Be", "4a", 0, 0, 0], ["Si", "4b", 0, 0, 0.5], ["As", "8d", 0.2331, 0.25, 0.125]], "relaxed_in": "r²SCAN", "starting_structure": "a calculated one from the Materials Project", "slab": {"atoms": 40, "thickness_A": 18.9, "surface_cell": {"a": 6.52, "b": 6.52, "gamma": 109.4}}}, "ground_state": {"method": "r²SCAN", "program": "dft", "energy_above_hull_meV_per_atom": 0, "magnetic_order": "none"}, "run_times": {"this_property": ["The learned potential PET-OMat, first guess at the structure, which DFT may not use (8 atoms): 8 s on 4 vCPUs (AMD EPYC).", "The learned potential PET-OMat, screening and relaxations of candidate slabs, 3 runs (at most 128 atoms): from 39 s (1 face) to 3.1 min (13 faces) on 16 vCPUs, summing to 4.7 min.", "r²SCAN relaxation in a fixed cell, 11 runs (cell with vacuum): from 18 s (24 atoms, 9 k-points, 5 steps) to 2.2 min (80 atoms, 12 k-points, 6 steps) on 16 vCPUs (AMD EPYC), summing to 11 min.", "r²SCAN single point, 24 runs: from 12 s (16 atoms, 126 k-points) to 3.8 min (80 atoms, 54 k-points, cell with vacuum) on 16 vCPUs (AMD EPYC), summing to 21 min.", "r²SCAN single point, 7 runs: from 12 s (8 atoms, 96 k-points) to 2.6 min (8 atoms, 1,386 k-points) on 4 vCPUs, summing to 5.5 min.", "r²SCAN single point with band energies, 4 runs (cell with vacuum): from 61 s (40 atoms, 25 k-points, bands at 20 k-points) to 2.4 min (80 atoms, 18 k-points, bands at 18 k-points) on 16 vCPUs (AMD EPYC), summing to 7.2 min.", "r²SCAN single point with band energies, 2 runs (8 atoms, bands at 1 k-point): 6 s (75 k-points) and 9 s (5×5×5 k-mesh) on 4 vCPUs.", "HSE06 single point with band energies (8 atoms, 5×5×5 k-mesh, bands at 2 k-points): 26 s on 16 vCPUs (AMD EPYC).", "HSE06 single point, 5 runs (cell with vacuum): from 4.8 min (24 atoms, 9 k-points) to 22 min (48 atoms, 6 k-points) on 16 vCPUs (AMD EPYC), summing to 62 min.", "Together these used 29 vCPU-hours.", "These runs were for 6 cuts of its faces together."]}}